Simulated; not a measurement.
{"series": "Core levels after a step on several surfaces: Ni(CO)₄ dissociates at its bond to CO", "what_changes": "the surface", "about": "These values are gathered from the members' own records, and the series may have further members that aren't given here. A pair of members is compared in the methods that have both. The methods disagree on it if two put it in opposite orders, each by more than any stated margin, and it's otherwise too close to tell if one is within that margin. Signs are counted likewise. A percentage is null where the mean size is within the margin. Agreement between methods doesn't show that they're right.", "quantities": [{"quantity": "Ni 2p3/2 binding energy from the Fermi level, in eV", "methods_and_checks": ["Plane-wave PAW DFT in VASP 6.6.1, as the difference of total energies with and without a core hole, corrected on a surface for the hole's periodic images. Each functional takes the same structure, which r²SCAN+rVV10 in our DFT code relaxed, mostly from a learned potential's proposal. Each element's binding energies are tied to one measured line, so the functionals' agreement on their size shows little, and it's their changes between members that test them. The runs have a frozen core, and on our test molecules r²SCAN's 2p shifts of Al, Si, P and S were on average 6 to 7% larger than all-electron PySCF's, by up to 0.6 eV, and some metals' were off by as large a share or more. A small shift whose initial- and final-state parts nearly cancel can be off by a larger one. A member with unlike atoms of an element gives the sort that its note names. Unless the quantity names an element, that atom can be of another element from one member to the next, as the one that binds comes first. Outside metals each face has its own zero, its vacuum level, so a change of binding energy between faces includes that of their potentials, and spectra wouldn't show it as it stands. Members can differ in their site and coverage, and their own records have the known errors."], "members": [{"member": "bare Al(111)", "note": "2p3/2 of Ni in C3NiO3, bonded to 3 C, and to 3 Al of the surface; its sort is unchecked against measurements", "r²SCAN": 854.96, "RPBE": 854.88, "PBEsol": 854.87}, {"member": "bare Cu(111)", "note": "2p3/2 of Ni in C3NiO3, bonded to 3 C, and to 3 Cu of the surface; its sort is unchecked against measurements", "r²SCAN": 854.17, "RPBE": 854.15, "PBEsol": 854.11}, {"member": "bare Ir(111)", "note": "2p3/2 of Ni in C3NiO3, bonded to 3 C, and to 3 Ir of the surface; its sort is unchecked against measurements", "r²SCAN": 852.94, "RPBE": 852.98, "PBEsol": 852.98}, {"member": "bare Pt(111)", "note": "2p3/2 of Ni in C3NiO3, bonded to 3 C, and to 3 Pt of the surface; its own record has a doubt; its sort is unchecked against measurements", "r²SCAN": 853.26, "RPBE": 853.27, "PBEsol": 853.27}, {"member": "bare Rh(111)", "note": "2p3/2 of Ni in C3NiO3, bonded to 3 C, and to 3 Rh of the surface; its sort is unchecked against measurements", "r²SCAN": 853.04, "RPBE": 853.05, "PBEsol": 853.04}, {"member": "bare Ru(0001)", "note": "2p3/2 of Ni in C3NiO3, bonded to 3 C, and to 3 Ru of the surface; its own record has a doubt; its sort is unchecked against measurements", "r²SCAN": 852.64, "RPBE": 852.66, "PBEsol": 852.66}, {"member": "bare W(110)", "note": "2p3/2 of Ni in C3NiO3, bonded to 3 C, and to 3 W of the surface; its sort is unchecked against measurements", "r²SCAN": 853.47, "RPBE": 853.48, "PBEsol": 853.47}], "agreement": {"margin": 0.1, "all methods": {"on_each_member's_sign": {"agree": 7, "disagree": 0}, "on_each_pair's_order": {"agree": 20, "disagree": 0, "too_close_to_tell": 1}}, "RPBE against r²SCAN": {"on_each_member's_sign": {"agree": 7, "disagree": 0}, "on_each_pair's_order": {"agree": 20, "disagree": 0, "too_close_to_tell": 1}, "mean_difference": -0.00143, "mean_absolute_difference_as_percent_of_the_mean_size": 0.0, "mean_absolute_difference_in_changes_between_members_as_percent_of_their_mean_size": 4.5}, "PBEsol against r²SCAN": {"on_each_member's_sign": {"agree": 7, "disagree": 0}, "on_each_pair's_order": {"agree": 20, "disagree": 0, "too_close_to_tell": 1}, "mean_difference": -0.0114, "mean_absolute_difference_as_percent_of_the_mean_size": 0.0, "mean_absolute_difference_in_changes_between_members_as_percent_of_their_mean_size": 5.7}}}, {"quantity": "C 1s binding energy from the Fermi level, in eV", "methods_and_checks": ["Plane-wave PAW DFT in VASP 6.6.1, as the difference of total energies with and without a core hole, corrected on a surface for the hole's periodic images. Each functional takes the same structure, which r²SCAN+rVV10 in our DFT code relaxed, mostly from a learned potential's proposal. Each element's binding energies are tied to one measured line, so the functionals' agreement on their size shows little, and it's their changes between members that test them. The runs have a frozen core, and on our test molecules r²SCAN's 2p shifts of Al, Si, P and S were on average 6 to 7% larger than all-electron PySCF's, by up to 0.6 eV, and some metals' were off by as large a share or more. A small shift whose initial- and final-state parts nearly cancel can be off by a larger one. A member with unlike atoms of an element gives the sort that its note names. Unless the quantity names an element, that atom can be of another element from one member to the next, as the one that binds comes first. Outside metals each face has its own zero, its vacuum level, so a change of binding energy between faces includes that of their potentials, and spectra wouldn't show it as it stands. Members can differ in their site and coverage, and their own records have the known errors."], "members": [{"member": "bare Al(111)", "note": "1s of C in CO, bonded to O, and to Al of the surface; its sort is unchecked against measurements", "r²SCAN": 285.75, "RPBE": 285.55, "PBEsol": 285.77}, {"member": "bare Cu(111)", "note": "1s of C in CO, bonded to O, and to 3 Cu of the surface; its sort is unchecked against measurements", "r²SCAN": 285.62, "RPBE": 285.52, "PBEsol": 285.75}, {"member": "bare Ir(111)", "note": "1s of C in CO, bonded to O, and to Ir of the surface; its sort is unchecked against measurements", "r²SCAN": 286.11, "RPBE": 285.93, "PBEsol": 286.13}, {"member": "bare Pt(111)", "note": "1s of C in CO, bonded to O, and to 3 Pt of the surface; its own record has a doubt; its sort is unchecked against measurements", "r²SCAN": 285.76, "RPBE": 285.71, "PBEsol": 285.89}, {"member": "bare Rh(111)", "note": "1s of C in CO, bonded to O, and to 3 Rh of the surface; its sort is unchecked against measurements", "r²SCAN": 285.25, "RPBE": 285.22, "PBEsol": 285.41}, {"member": "bare Ru(0001)", "note": "1s of C in CO, bonded to O, and to Ru of the surface; its own record has a doubt; its sort is unchecked against measurements", "r²SCAN": 285.57, "RPBE": 285.42, "PBEsol": 285.62}, {"member": "bare W(110)", "note": "1s of C in CO, bonded to O, and to 3 W of the surface; its sort is unchecked against measurements", "r²SCAN": 284.81, "RPBE": 284.79, "PBEsol": 285.02}], "agreement": {"margin": 0.1, "all methods": {"on_each_member's_sign": {"agree": 7, "disagree": 0}, "on_each_pair's_order": {"agree": 18, "disagree": 0, "too_close_to_tell": 3}}, "RPBE against r²SCAN": {"on_each_member's_sign": {"agree": 7, "disagree": 0}, "on_each_pair's_order": {"agree": 18, "disagree": 0, "too_close_to_tell": 3}, "mean_difference": -0.104, "mean_absolute_difference_as_percent_of_the_mean_size": 0.0, "mean_absolute_difference_in_changes_between_members_as_percent_of_their_mean_size": 18.4}, "PBEsol against r²SCAN": {"on_each_member's_sign": {"agree": 7, "disagree": 0}, "on_each_pair's_order": {"agree": 18, "disagree": 0, "too_close_to_tell": 3}, "mean_difference": 0.103, "mean_absolute_difference_as_percent_of_the_mean_size": 0.0, "mean_absolute_difference_in_changes_between_members_as_percent_of_their_mean_size": 18.2}}}, {"quantity": "O 1s binding energy from the Fermi level, in eV", "methods_and_checks": ["Plane-wave PAW DFT in VASP 6.6.1, as the difference of total energies with and without a core hole, corrected on a surface for the hole's periodic images. Each functional takes the same structure, which r²SCAN+rVV10 in our DFT code relaxed, mostly from a learned potential's proposal. Each element's binding energies are tied to one measured line, so the functionals' agreement on their size shows little, and it's their changes between members that test them. The runs have a frozen core, and on our test molecules r²SCAN's 2p shifts of Al, Si, P and S were on average 6 to 7% larger than all-electron PySCF's, by up to 0.6 eV, and some metals' were off by as large a share or more. A small shift whose initial- and final-state parts nearly cancel can be off by a larger one. A member with unlike atoms of an element gives the sort that its note names. Unless the quantity names an element, that atom can be of another element from one member to the next, as the one that binds comes first. Outside metals each face has its own zero, its vacuum level, so a change of binding energy between faces includes that of their potentials, and spectra wouldn't show it as it stands. Members can differ in their site and coverage, and their own records have the known errors."], "members": [{"member": "bare Al(111)", "note": "1s of O in CO, bonded to C; its sort is unchecked against measurements", "r²SCAN": 532.54, "RPBE": 532.45, "PBEsol": 532.53}, {"member": "bare Cu(111)", "note": "1s of O in CO, bonded to C; its sort is unchecked against measurements", "r²SCAN": 531.32, "RPBE": 531.3, "PBEsol": 531.4}, {"member": "bare Ir(111)", "note": "1s of O in C3NiO3, bonded to C; the mean of 2 at 531.29 and 1 at 532.50 in r²SCAN; its own record has a doubt; its sort is unchecked against measurements", "r²SCAN": 531.7, "RPBE": 531.68, "PBEsol": 531.76}, {"member": "bare Pt(111)", "note": "1s of O in CO, bonded to C; its own record has a doubt; its sort is unchecked against measurements", "r²SCAN": 530.36, "RPBE": 530.39, "PBEsol": 530.48}, {"member": "bare Rh(111)", "note": "1s of O in CO, bonded to C; its sort is unchecked against measurements", "r²SCAN": 530.31, "RPBE": 530.34, "PBEsol": 530.43}, {"member": "bare Ru(0001)", "note": "1s of O in C3NiO3, bonded to C; the mean of 2 at 531.27 and 1 at 532.34 in r²SCAN; its own record has a doubt; its sort is unchecked against measurements", "r²SCAN": 531.63, "RPBE": 531.6, "PBEsol": 531.67}, {"member": "bare W(110)", "note": "1s of O in C3NiO3, bonded to C, and to W of the surface; its sort is unchecked against measurements", "r²SCAN": 530.68, "RPBE": 530.75, "PBEsol": 530.9}], "agreement": {"margin": 0.1, "all methods": {"on_each_member's_sign": {"agree": 7, "disagree": 0}, "on_each_pair's_order": {"agree": 19, "disagree": 0, "too_close_to_tell": 2}}, "RPBE against r²SCAN": {"on_each_member's_sign": {"agree": 7, "disagree": 0}, "on_each_pair's_order": {"agree": 19, "disagree": 0, "too_close_to_tell": 2}, "mean_difference": -0.00429, "mean_absolute_difference_as_percent_of_the_mean_size": 0.0, "mean_absolute_difference_in_changes_between_members_as_percent_of_their_mean_size": 6.3}, "PBEsol against r²SCAN": {"on_each_member's_sign": {"agree": 7, "disagree": 0}, "on_each_pair's_order": {"agree": 19, "disagree": 0, "too_close_to_tell": 2}, "mean_difference": 0.09, "mean_absolute_difference_as_percent_of_the_mean_size": 0.0, "mean_absolute_difference_in_changes_between_members_as_percent_of_their_mean_size": 8.8}}}, {"quantity": "shift from the substrate's own line, of a surface atom that the species has changed, in eV", "methods_and_checks": ["Plane-wave PAW DFT in VASP 6.6.1, as the difference of total energies with and without a core hole, corrected on a surface for the hole's periodic images. Each functional takes the same structure, which r²SCAN+rVV10 in our DFT code relaxed, mostly from a learned potential's proposal. Each element's binding energies are tied to one measured line, so the functionals' agreement on their size shows little, and it's their changes between members that test them. The runs have a frozen core, and on our test molecules r²SCAN's 2p shifts of Al, Si, P and S were on average 6 to 7% larger than all-electron PySCF's, by up to 0.6 eV, and some metals' were off by as large a share or more. A small shift whose initial- and final-state parts nearly cancel can be off by a larger one. A member with unlike atoms of an element gives the sort that its note names. Unless the quantity names an element, that atom can be of another element from one member to the next, as the one that binds comes first. Outside metals each face has its own zero, its vacuum level, so a change of binding energy between faces includes that of their potentials, and spectra wouldn't show it as it stands. Members can differ in their site and coverage, and their own records have the known errors."], "members": [{"member": "bare Al(111)", "note": "2p3/2 of surface Al bonded to 9 Al, and to C of the species; its sort is unchecked against measurements", "r²SCAN": 0.23, "RPBE": 0.24, "PBEsol": 0.23}, {"member": "bare Cu(111)", "note": "2p3/2 of surface Cu bonded to 9 Cu, and to C of the species; its sort is unchecked against measurements", "r²SCAN": 0.21, "RPBE": 0.2, "PBEsol": 0.21}, {"member": "bare Ir(111)", "note": "4f7/2 of surface Ir bonded to 9 Ir, and to C of the species; its sort is unchecked against measurements", "r²SCAN": 0.22, "RPBE": 0.18, "PBEsol": 0.16}, {"member": "bare Pt(111)", "note": "4f7/2 of surface Pt bonded to 9 Pt, and to C and Ni of the species; the mean of 1 at 0.17 and 2 at 0.83 in r²SCAN; its own record has a doubt; its sort is unchecked against measurements", "r²SCAN": 0.61, "RPBE": 0.54, "PBEsol": 0.52}, {"member": "bare Rh(111)", "note": "3d5/2 of surface Rh bonded to 9 Rh, and to C and Ni of the species; the mean of 1 at -0.31 and 2 at 0.25 in r²SCAN; its sort is unchecked against measurements", "r²SCAN": 0.06, "RPBE": 0.04, "PBEsol": 0.01}, {"member": "bare Ru(0001)", "note": "3d5/2 of surface Ru bonded to 9 Ru, and to C of the species; its own record has a doubt; its sort is unchecked against measurements", "r²SCAN": -0.07, "RPBE": -0.08, "PBEsol": -0.1}, {"member": "bare W(110)", "note": "4f7/2 of surface W bonded to 10 W, and to C of the species; its sort is unchecked against measurements", "r²SCAN": -0.1, "RPBE": -0.1, "PBEsol": -0.1}], "agreement": {"margin": 0.1, "all methods": {"on_each_member's_sign": {"agree": 4, "disagree": 0, "too_close_to_tell": 3}, "on_each_pair's_order": {"agree": 17, "disagree": 0, "too_close_to_tell": 4}}, "RPBE against r²SCAN": {"on_each_member's_sign": {"agree": 4, "disagree": 0, "too_close_to_tell": 3}, "on_each_pair's_order": {"agree": 17, "disagree": 0, "too_close_to_tell": 4}, "mean_difference": -0.02, "mean_absolute_difference_as_percent_of_the_mean_size": 10.7, "mean_absolute_difference_in_changes_between_members_as_percent_of_their_mean_size": 11.4}, "PBEsol against r²SCAN": {"on_each_member's_sign": {"agree": 4, "disagree": 0, "too_close_to_tell": 3}, "on_each_pair's_order": {"agree": 17, "disagree": 0, "too_close_to_tell": 4}, "mean_difference": -0.0329, "mean_absolute_difference_as_percent_of_the_mean_size": 15.3, "mean_absolute_difference_in_changes_between_members_as_percent_of_their_mean_size": 15.2}}}]}